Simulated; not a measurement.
{"formula": "Yb2TcH6", "space_group": "Fm-3m", "property": "Bader charges", "method": {"name": "r²SCAN, with Bader's analysis of the density", "program": "our DFT code", "known_error": "In our tests on over 100 crystals, our DFT code's and VASP's mean charges of an element differed by 0.01 e in the median, and by about 0.3 e at most, in perchlorates, where our DFT code's match a calculation with all the electrons."}, "notes": ["A Bader charge is not an oxidation state: in a salt it's usually smaller, and in an alloy it also counts how the atoms share the space.", "Our own script averages the atoms' charges, and gives any maximum of the density on a bond between two like atoms of a non-metal or metalloid to those atoms.", "Electrons between the atoms, as in an electride, count as an atom's unless the density has a maximum there.", "The values leave out spin–orbit coupling.", "The remaining notes are on the crystal's structure and ground state.", "r²SCAN binds trivalent Yb too weakly, by about 0.6 eV for each Yb atom beyond its usual error, and divalent YbCl₂ by 0.4, in our tests against measurement. It also puts Yb's filled 4f levels too high, which narrows the gap of a compound of divalent Yb or closes it.", "r²SCAN can give a metal moments that are too large, or that the real one lacks, and can choose the wrong order."], "values": {"mean_charges_e": {"Yb": 1.66, "Tc": 0.0, "H": -0.55}, "mean_basin_volumes_Å3": {"Yb": 14.8, "Tc": 16.3, "H": 7.2}}, "structure": {"cell": {"a": 7.088}, "sites": [["Yb", "8c", 0.25, 0.25, 0.25], ["Tc", "4a", 0, 0, 0], ["H", "24e", 0.2485, 0, 0]], "relaxed_in": "r²SCAN", "starting_structure": "a guess, made by putting other elements into another crystal's structure, and relaxing or resizing it with learned potentials"}, "ground_state": {"method": "r²SCAN", "program": "our DFT code", "energy_above_hull_meV_per_atom": 0, "magnetic_order": "antiferromagnetic"}, "run_times": {"this_property": ["Our DFT code, r²SCAN single point with Bader charges (36 atoms, 256 k-points, spin-polarised): 1.8 min on 16 vCPUs (Intel Xeon)."]}}